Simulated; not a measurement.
{"formula": "In2VO5", "space_group": "Cmcm", "property": "a calculation that gave no result", "of": {"calculation": "magnetocrystalline anisotropy", "settings": {"functional": "r2SCAN", "self-consistent": false}}, "method": {"name": "magnetocrystalline anisotropy, for the crystal as relaxed in r²SCAN+U (U = 1 eV on V)", "program": "dft"}, "notes": ["The remaining notes are on the crystal's structure and ground state.", "r²SCAN+U can choose the wrong magnetic order, or give one to a crystal that really has none.", "A U can give moments to a compound with one d electron that really has none, as it does the metal SrVO₃, and VO₂, whose ions really pair."], "structure": {"cell": {"a": 3.791, "b": 10.731, "c": 10.344}, "sites": [["In", "8f", 0, 0.1393, 0.0665], ["V", "4c", 0, 0.8334, 0.25], ["O", "4c", 0, 0.2854, 0.25], ["O", "8f", 0, 0.0492, 0.6211], ["O", "8f", 0, 0.2926, 0.5933]], "relaxed_in": "r²SCAN+U (U = 1 eV on V)", "starting_structure": "a calculated one from the Alexandria database"}, "ground_state": {"method": "r²SCAN+U", "program": "dft", "energy_above_hull_meV_per_atom": 92, "magnetic_order": "antiferromagnetic"}, "notes_on_the_results": {"notes": ["The anisotropy is not settled, since the spins' response to spin–orbit coupling could not be solved in second variation. Self-consistent runs, which don't need that response, weren't made.", "The remaining notes are on the crystal's structure and ground state.", "Another structure of this formula, one from the Materials Project in space group Pna2_1, lies 92 meV per atom below the crystal."]}, "run_times": {"this_calculation": ["r²SCAN single point with force-theorem magnetic anisotropy, stopped by an error (32 atoms, 32 k-points, spin-polarised): 57 s on 16 vCPUs (AMD EPYC).", "r²SCAN single point, 2 runs (32 atoms, spin-polarised): 23 s (63 k-points) and 28 s (32 k-points) on 16 vCPUs (AMD EPYC).", "pymatgen, Ewald sums of magnetic dipoles: 1 s on 4 vCPUs (AMD EPYC).", "Together these used 29 vCPU-minutes."]}}